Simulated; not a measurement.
{"formula": "Sr3Ca7Pd4", "space_group": "C2/m", "property": "Bader charges", "method": {"name": "r²SCAN, with Bader's analysis of the density", "program": "our DFT code", "known_error": "In our tests on over 100 crystals, our DFT code's and VASP's mean charges of an element differed by 0.01 e in the median, and by about 0.3 e at most, in perchlorates, where our DFT code's match a calculation with all the electrons."}, "notes": ["Sites are numbered by element in the order of the structure's list, and are given only where an element's atoms differ by 0.05 e or more.", "A Bader charge is not an oxidation state: in a salt it's usually smaller, and in an alloy it also counts how the atoms share the space.", "Our own script averages the atoms' charges, and gives any maximum of the density on a bond between two like atoms of a non-metal or metalloid to those atoms.", "Electrons between the atoms, as in an electride, count as an atom's unless the density has a maximum there."], "values": {"mean_charges_e": {"Sr": 1.17, "Ca": 0.97, "Pd": -2.57}, "charges_of_unlike_sites_e": {"Sr1": 1.21, "Sr2": 1.15, "Ca1": 0.47, "Ca2": 1.1, "Ca3": 1.2, "Ca4": 0.85, "Pd1": -2.72, "Pd2": -2.42}, "mean_basin_volumes_Å3": {"Sr": 25.3, "Ca": 22.0, "Pd": 52.6}}, "structure": {"cell": {"a": 18.83, "b": 4.545, "c": 11.978, "beta": 120.73}, "sites": [["Sr", "2a", 0, 0, 0], ["Sr", "4i", 0.3104, 0, 0.2915], ["Ca", "2c", 0, 0, 0.5], ["Ca", "4i", 0.1721, 0, 0.4227], ["Ca", "4i", 0.3178, 0, 0.9736], ["Ca", "4i", 0.4921, 0, 0.7367], ["Pd", "4i", 0.1129, 0, 0.8273], ["Pd", "4i", 0.3229, 0, 0.7229]], "relaxed_in": "r²SCAN", "starting_structure": "a calculated one from the Alexandria database"}, "ground_state": {"method": "r²SCAN", "program": "our DFT code", "energy_above_hull_meV_per_atom": 82, "magnetic_order": "none"}, "run_times": {"this_property": ["Our DFT code, r²SCAN single point with Bader charges (14 atoms, 225 k-points): 21 s on 16 vCPUs (Intel Xeon)."]}}